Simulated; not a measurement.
{"formula": "NdMn2Si2", "space_group": "I4/mmm", "property": "surface energy and work function", "of": {"face": "(0 0 1)", "termination": "half a plane of Nd, with Si at 1.23 Å beneath it as cut"}, "method": {"name": "r²SCAN on a slab", "program": "our DFT code", "known_error": "In our r²SCAN tests on four faces of Fe and Ni, work functions were 0.25 to 1.0 eV too low, and Fe's mean surface energy matched measurement; other magnets' are untested."}, "notes": ["The slab was started in the crystal's magnetic order, and no other was tried at the face.", "The surface stress is rough: in our test on one face of a metal, it went from 0.8 to 1.9 N/m with the mesh and the thickness.", "The moments are sizes, for each element's outermost atoms, however deep those lie. Each is within a sphere whose radius is about 0.4 of its atom's shortest bond, so a change in that bond at the face changes the value by that alone.", "The cut leaves half of one plane on each side, and a face that ends in a whole plane can have very different values.", "The cut breaks 23.5 Nd–Mn (3.33 Å), 23.5 Nd–Si (3.16 Å) and 5.9 Si–Si (2.45 Å) bonds per nm², for the two new faces together.", "The slab is bare and stoichiometric. A learned potential (PET-OMat) chose its cut and starting positions, from which r²SCAN relaxed it. A reconstruction may have been missed, and no other thickness was tried.", "The remaining notes are on the crystal's structure and ground state.", "Nd is calculated as trivalent, with its 4f electrons held in the core, so their moment and levels are left out. Its PAW file is pslibrary's, regenerated with an added f projector that was set by agreement with VASP.", "r²SCAN can give a metal moments that are too large, or that the real one lacks, and can choose the wrong order.", "r²SCAN's large moments on Mn made several metals' volumes over 5% too large in our tests."], "values": {"surface_energy_J_per_m2": 1.6, "work_function_eV": 2.49, "tensile_surface_stress_averaged_over_directions_N_per_m": 1.2, "outer_atoms_move_out_from_slab_middle_A": {"Nd": -0.22}, "moment_within_spheres_of_topmost_atoms_μB": {"Mn": 3.53}, "their_moment_within_spheres_in_the_crystal_μB": {"Mn": 3.42}}, "structure": {"cell": {"a": 4.123, "c": 10.457}, "sites": [["Nd", "2a", 0, 0, 0], ["Mn", "4d", 0, 0.5, 0.25], ["Si", "4e", 0, 0, 0.3826]], "relaxed_in": "r²SCAN", "starting_structure": "a measured one from the Crystallography Open Database", "slab": {"atoms": 20, "thickness_A": 10.5, "surface_cell": {"a": 5.83, "b": 5.83, "gamma": 90.0}}}, "ground_state": {"method": "r²SCAN", "program": "our DFT code", "energy_above_hull_meV_per_atom": 0, "magnetic_order_without_4f_moments": "antiferromagnetic"}, "notes_on_the_results": {"notes": ["Another cut of this face gives 1.67 J/m², as the mean of its two sides."]}, "run_times": {"this_property": ["The learned potential PET-OMat, first guess at the structure, which DFT may not use (5 atoms): 13 s on 4 vCPUs (AMD EPYC).", "The learned potential PET-OMat, screening and relaxations of candidate slabs, 3 runs (at most 96 atoms): from 31 s (1 face) to 2.3 min (13 faces) on 16 vCPUs, summing to 3.5 min.", "Our DFT code, r²SCAN relaxation in a fixed cell, 5 runs (spin-polarised, cell with vacuum): from 38 s (20 atoms, 49 k-points, 5 steps) to 2.3 min (30 atoms, 36 k-points, 5 steps) on 16 vCPUs (AMD EPYC), summing to 5.7 min.", "Our DFT code, r²SCAN single point, 10 runs (spin-polarised): from 44 s (5 atoms, 2,548 k-points) to 4.8 min (30 atoms, 70 k-points, cell with vacuum) on 16 vCPUs (AMD EPYC), summing to 15 min.", "Together these used 6.4 vCPU-hours.", "These runs were for 5 cuts of its faces together."]}}